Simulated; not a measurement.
{"formula": "Sr3Rh6Bi5", "space_group": "Pmmn", "property": "Bader charges", "method": {"name": "r²SCAN, with Bader's analysis of the density", "program": "our DFT code", "known_error": "In our tests on over 100 crystals, our DFT code's and VASP's mean charges of an element differed by 0.01 e in the median, and by about 0.3 e at most, in perchlorates, where our DFT code's match a calculation with all the electrons."}, "notes": ["Sites are numbered by element in the order of the structure's list, and are given only where an element's atoms differ by 0.05 e or more.", "A Bader charge is not an oxidation state: in a salt it's usually smaller, and in an alloy it also counts how the atoms share the space.", "Our own script averages the atoms' charges, and gives any maximum of the density on a bond between two like atoms of a non-metal or metalloid to those atoms.", "Electrons between the atoms, as in an electride, count as an atom's unless the density has a maximum there.", "The values leave out spin–orbit coupling."], "values": {"mean_charges_e": {"Sr": 1.38, "Rh": -0.63, "Bi": -0.07}, "charges_of_unlike_sites_e": {"Rh1": -0.53, "Rh2": -0.64, "Rh3": -0.54, "Rh4": -0.78, "Bi1": -0.25, "Bi2": -0.06, "Bi3": 0.01}, "mean_basin_volumes_Å3": {"Sr": 19.0, "Rh": 22.5, "Bi": 27.5}}, "structure": {"origin_choice": 2, "cell": {"a": 4.391, "b": 13.304, "c": 11.279}, "sites": [["Sr", "2a", 0.25, 0.25, 0.2419], ["Sr", "4e", 0.25, 0.584, 0.2402], ["Rh", "2b", 0.25, 0.75, 0.5034], ["Rh", "2b", 0.25, 0.75, 0.9878], ["Rh", "4e", 0.25, 0.0852, 0.4985], ["Rh", "4e", 0.25, 0.5684, 0.8767], ["Bi", "2a", 0.25, 0.25, 0.6369], ["Bi", "4e", 0.25, 0.1174, 0.9871], ["Bi", "4e", 0.25, 0.5806, 0.6381]], "relaxed_in": "r²SCAN", "starting_structure": "a calculated one from the Alexandria database"}, "ground_state": {"method": "r²SCAN", "program": "our DFT code", "energy_above_hull_meV_per_atom": 25, "magnetic_order": "none"}, "run_times": {"this_property": ["Our DFT code, r²SCAN single point with Bader charges (28 atoms, 144 k-points): 61 s on 16 vCPUs (Intel Xeon)."]}}